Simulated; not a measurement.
{"series": "Capture at the levels of S_O–Zr_Hf in monoclinic HfO₂", "what_changes": "the charge", "about": "These values are gathered from the members' own records, and the series may have further members that aren't given here. A pair of members is compared in the methods that have both. The methods disagree on it if two put it in opposite orders, each by more than any stated margin, and it's otherwise too close to tell if one is within that margin. Signs are counted likewise. A percentage is null where the mean size is within the margin. Agreement between methods doesn't show that they're right.", "quantities": [{"quantity": "the level above the valence band, in eV", "methods_and_checks": ["DFT, in supercells of 120 to 224 sites, with the screened hybrid HSE06, r²SCAN with 1/ε∞ of exact exchange (DD-r²SCAN), the middle-range hybrid HISS and plain r²SCAN. Each has its own band edges and its own curves, along the line between the two charges' minima. A small v is a vacancy. HSE06's levels passed their lab check, missing 55 measured ones, mostly in Si, Ge and GaN, by 0.13 eV on average (10% of the gap), while HISS's and r²SCAN's failed it. HSE06's differences within a host missed by 0.14 eV, nearly their own mean size, its only three in oxides were about 0.4 eV too shallow, and no gate oxide or silicon nitride was checked."], "members": [{"member": "(+3/+2)", "note": "It lies on site 2 of O's 2 kinds (3 Hf at a mean 2.08 Å in the crystal). +3 is never the stable charge. Its own record has further notes. In S_O–Zr_Hf(+3), S has left its site. In S_O–Zr_Hf(+2), S has left its site.", "HSE06": 0.86, "DD-r²SCAN": 1.27, "HISS": 1.28, "r²SCAN": 0.21}, {"member": "(+2/+1)", "note": "It lies on site 2 of O's 2 kinds (3 Hf at a mean 2.08 Å in the crystal). +1 is never the stable charge. Its own record has further notes. In S_O–Zr_Hf(+2), S has left its site. In S_O–Zr_Hf(+1), S has left its site.", "HSE06": 2.56, "DD-r²SCAN": 2.9, "HISS": 3.17, "r²SCAN": 1.61}, {"member": "(+1/0)", "note": "It lies on site 2 of O's 2 kinds (3 Hf at a mean 2.08 Å in the crystal). +1 is never the stable charge. Its own record has further notes. In S_O–Zr_Hf(+1), S has left its site.", "HSE06": 1.54, "DD-r²SCAN": 1.95, "HISS": 2.01, "r²SCAN": 0.87}, {"member": "(0/-1)", "note": "It lies on site 2 of O's 2 kinds (3 Hf at a mean 2.08 Å in the crystal). Its own record has further notes.", "HSE06": 5.26, "DD-r²SCAN": 5.75, "HISS": 5.95, "r²SCAN": 4.43}], "agreement": {"margin": 0.03, "all methods": {"on_each_member's_sign": {"agree": 4, "disagree": 0}, "on_each_pair's_order": {"agree": 6, "disagree": 0}}, "DD-r²SCAN against HSE06": {"on_each_member's_sign": {"agree": 4, "disagree": 0}, "on_each_pair's_order": {"agree": 6, "disagree": 0}, "mean_difference": 0.412, "mean_absolute_difference_as_percent_of_the_mean_size": 16.1, "mean_absolute_difference_in_changes_between_members_as_percent_of_their_mean_size": 3.2}, "HISS against HSE06": {"on_each_member's_sign": {"agree": 4, "disagree": 0}, "on_each_pair's_order": {"agree": 6, "disagree": 0}, "mean_difference": 0.547, "mean_absolute_difference_as_percent_of_the_mean_size": 21.4, "mean_absolute_difference_in_changes_between_members_as_percent_of_their_mean_size": 6.7}, "r²SCAN against HSE06": {"on_each_member's_sign": {"agree": 4, "disagree": 0}, "on_each_pair's_order": {"agree": 6, "disagree": 0}, "mean_difference": -0.775, "mean_absolute_difference_as_percent_of_the_mean_size": 30.3, "mean_absolute_difference_in_changes_between_members_as_percent_of_their_mean_size": 7.5}}}, {"quantity": "the mean of the two charges' relaxation energies, in eV", "methods_and_checks": ["DFT, in supercells of 120 to 224 sites, with the screened hybrid HSE06, r²SCAN with 1/ε∞ of exact exchange (DD-r²SCAN), the middle-range hybrid HISS and plain r²SCAN. Each has its own band edges and its own curves, along the line between the two charges' minima. A small v is a vacancy. These missed their lab check: 20 in HSE06, mostly in GaN, were too large by 0.17 eV on average (53% of their mean), as an offset and not a factor, though changes within a host were good to 28%."], "members": [{"member": "(+3/+2)", "note": "It lies on site 2 of O's 2 kinds (3 Hf at a mean 2.08 Å in the crystal). +3 is never the stable charge. Its own record has further notes. In S_O–Zr_Hf(+3), S has left its site. In S_O–Zr_Hf(+2), S has left its site. r²SCAN's rests on an extended curve.", "HSE06": 1.34, "DD-r²SCAN": 1.41, "HISS": 1.55, "r²SCAN": 1.11}, {"member": "(+2/+1)", "note": "It lies on site 2 of O's 2 kinds (3 Hf at a mean 2.08 Å in the crystal). +1 is never the stable charge. Its own record has further notes. In S_O–Zr_Hf(+2), S has left its site. In S_O–Zr_Hf(+1), S has left its site.", "HSE06": 2.29, "DD-r²SCAN": 2.39, "HISS": 2.54, "r²SCAN": 2.08}, {"member": "(+1/0)", "note": "It lies on site 2 of O's 2 kinds (3 Hf at a mean 2.08 Å in the crystal). +1 is never the stable charge. Its own record has further notes. In S_O–Zr_Hf(+1), S has left its site.", "DD-r²SCAN": 1.28, "HISS": 1.35, "r²SCAN": 1.04}, {"member": "(0/-1)", "note": "It lies on site 2 of O's 2 kinds (3 Hf at a mean 2.08 Å in the crystal). Its own record has further notes. HSE06's and r²SCAN's rest on an extended curve.", "HSE06": 0.79, "DD-r²SCAN": 0.84, "HISS": 0.87, "r²SCAN": 0.68}]}, {"quantity": "the classical barrier to capturing an electron, in eV, where the level is in the gap and the curves give one under 2.5", "methods_and_checks": ["DFT, in supercells of 120 to 224 sites, with the screened hybrid HSE06, r²SCAN with 1/ε∞ of exact exchange (DD-r²SCAN), the middle-range hybrid HISS and plain r²SCAN. Each has its own band edges and its own curves, along the line between the two charges' minima. A small v is a vacancy. These missed their lab check: half of 16 in HSE06 were 0.12 to 2.3 eV where the measured activation energy is under 0.09, so a high one doesn't show that the real capture is slow."], "members": [{"member": "(+3/+2)", "note": "It lies on site 2 of O's 2 kinds (3 Hf at a mean 2.08 Å in the crystal). +3 is never the stable charge. Its own record has further notes. In S_O–Zr_Hf(+3), S has left its site. In S_O–Zr_Hf(+2), S has left its site. HSE06's is over 2.5."}, {"member": "(+2/+1)", "note": "It lies on site 2 of O's 2 kinds (3 Hf at a mean 2.08 Å in the crystal). +1 is never the stable charge. Its own record has further notes. In S_O–Zr_Hf(+2), S has left its site. In S_O–Zr_Hf(+1), S has left its site. HSE06's is 0.1 to 0.4, by where the extension begins. In HSE06 the range of the electron's barrier includes an extension from a point at which two orbitals seem to mix, which tends to be too high."}, {"member": "(+1/0)", "note": "It lies on site 2 of O's 2 kinds (3 Hf at a mean 2.08 Å in the crystal). +1 is never the stable charge. Its own record has further notes. In S_O–Zr_Hf(+1), S has left its site."}, {"member": "(0/-1)", "note": "It lies on site 2 of O's 2 kinds (3 Hf at a mean 2.08 Å in the crystal). Its own record has further notes. HSE06's, DD-r²SCAN's and r²SCAN's rest on an extended curve.", "HSE06": 0.03, "DD-r²SCAN": 0.0, "HISS": 0.01, "r²SCAN": 0.09}]}, {"quantity": "the classical barrier to capturing a hole, in eV, where the level is in the gap and the curves give one under 2.5", "methods_and_checks": ["DFT, in supercells of 120 to 224 sites, with the screened hybrid HSE06, r²SCAN with 1/ε∞ of exact exchange (DD-r²SCAN), the middle-range hybrid HISS and plain r²SCAN. Each has its own band edges and its own curves, along the line between the two charges' minima. A small v is a vacancy. These missed their lab check: half of 16 in HSE06 were 0.12 to 2.3 eV where the measured activation energy is under 0.09, so a high one doesn't show that the real capture is slow."], "members": [{"member": "(+3/+2)", "note": "It lies on site 2 of O's 2 kinds (3 Hf at a mean 2.08 Å in the crystal). +3 is never the stable charge. Its own record has further notes. In S_O–Zr_Hf(+3), S has left its site. In S_O–Zr_Hf(+2), S has left its site. DD-r²SCAN's rests on an extended curve.", "HSE06": 0.02, "DD-r²SCAN": 0.0, "HISS": 0.0}, {"member": "(+2/+1)", "note": "It lies on site 2 of O's 2 kinds (3 Hf at a mean 2.08 Å in the crystal). +1 is never the stable charge. Its own record has further notes. In S_O–Zr_Hf(+2), S has left its site. In S_O–Zr_Hf(+1), S has left its site.", "HSE06": 0.01, "DD-r²SCAN": 0.04, "HISS": 0.03, "r²SCAN": 0.03}, {"member": "(+1/0)", "note": "It lies on site 2 of O's 2 kinds (3 Hf at a mean 2.08 Å in the crystal). +1 is never the stable charge. Its own record has further notes. In S_O–Zr_Hf(+1), S has left its site. HSE06's rests on an extended curve.", "HSE06": 0.09, "r²SCAN": 0.0}, {"member": "(0/-1)", "note": "It lies on site 2 of O's 2 kinds (3 Hf at a mean 2.08 Å in the crystal). Its own record has further notes. HSE06's is over 2.5."}]}]}